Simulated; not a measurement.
{"formula": "RuO2F", "space_group": "Pnna", "property": "Bader charges", "method": {"name": "r²SCAN, with Bader's analysis of the density", "program": "our DFT code", "known_error": "In our tests on over 100 crystals, our DFT code's and VASP's mean charges of an element differed by 0.01 e in the median, and by about 0.3 e at most, in perchlorates, where our DFT code's match a calculation with all the electrons."}, "notes": ["A Bader charge is not an oxidation state: in a salt it's usually smaller, and in an alloy it also counts how the atoms share the space.", "Our own script averages the atoms' charges, and gives any maximum of the density on a bond between two like atoms of a non-metal or metalloid to those atoms.", "The remaining notes are on the crystal's structure and ground state.", "r²SCAN can choose the wrong magnetic order, or give one to a crystal that really has none."], "caution": "The crystal's structure or ground state is in some doubt; see the notes after the results.", "values": {"mean_charges_e": {"Ru": 2.15, "O": -0.75, "F": -0.66}, "mean_basin_volumes_Å3": {"Ru": 10.3, "O": 14.5, "F": 13.7}}, "structure": {"cell": {"a": 5.279, "b": 4.712, "c": 8.574}, "sites": [["Ru", "4c", 0.25, 0, 0.0744], ["O", "8e", 0.0616, 0.2088, 0.9339], ["F", "4d", 0.1146, 0.25, 0.25]], "relaxed_in": "r²SCAN", "starting_structure": "a calculated one from the Alexandria database"}, "ground_state": {"method": "r²SCAN", "program": "our DFT code", "energy_above_hull_meV_per_atom": 67, "magnetic_order": "antiferromagnetic"}, "notes_on_the_results": {"notes": ["The remaining notes are on the crystal's structure and ground state.", "Without a U, the gap in r²SCAN of a compound with moments on an open d shell can be several times too narrow.", "The ground state leaves out spin–orbit coupling, which is strong on Ru, and can change or remove the moments, and with them the order and any gap."]}, "run_times": {"this_property": ["Our DFT code, r²SCAN single point with Bader charges (16 atoms, 180 k-points, spin-polarised): 30 s on 16 vCPUs (AMD EPYC)."]}}